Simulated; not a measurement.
{"formula": "InSiTe3", "space_group": "P-31m", "property": "large polarons", "method": {"name": "r²SCAN+rVV10, by Fröhlich's model and Feynman's solution of it, from the band masses, the Born charges and the vibrations at Γ, with the response to a field in r²SCAN", "program": "dft", "known_error": "In our tests on six simple semiconductors and halides, the electrons' coupling lay within 20% of the value that follows from measurements in five (listed by Devreese, arXiv:cond-mat/0004497) and was half of it in CuCl (whose measured phonon we took from memory), and holes, edges of d or f bands and compounds of Pb, Bi or Po weren't tested."}, "notes": ["Spin–orbit coupling is left out. Where the edge is made of the p, d or f levels of In or Te, it can change a mass severalfold, and the other values change with the mass.", "Masses are in electron masses, at the polar phonons' energy from each band edge, and α is the Fröhlich coupling. The model leaves out short-range forces, which can trap a carrier whatever its α.", "Here k is in the reciprocal vectors of the cell that is given.", "The remaining notes are on the crystal's structure and ground state.", "Without spin–orbit coupling, a narrow gap in r²SCAN+rVV10 of a compound of Sb, Te, Hg or Tl can be too wide as well as too narrow.", "With spin–orbit coupling a gap in r²SCAN+rVV10 is usually too narrow, so it needn't be nearer the real one than the gap without."], "caution": "Some of these results are doubtful; see the notes after them.", "values": {"electron_frohlich_coupling": 0.47, "electron_polaron_binding_meV": 7.8, "electron_polaron_mass_m_e": 0.3, "hole_frohlich_coupling": 0.573, "hole_polaron_binding_meV": 9.5, "hole_polaron_mass_m_e": 0.45, "mean_longitudinal_polar_phonon_meV": 17}, "structure": {"cell": {"a": 7.077, "c": 7.213}, "sites": [["In", "2c", "1/3", "2/3", 0], ["Si", "2e", 0, 0, 0.1602], ["Te", "6k", 0.3388, 0, 0.2626]], "relaxed_in": "r²SCAN+rVV10", "starting_structure": "a calculated one from the Materials Project"}, "ground_state": {"method": "r²SCAN+rVV10", "program": "dft", "energy_above_hull_meV_per_atom": 0, "magnetic_order": "none"}, "notes_on_the_results": {"notes": ["ε∞ is 11.02 and ε₀ is 17.2, and 1/ε∞ − 1/ε₀, as a mean over directions, is 0.0307. The longitudinal polar modes that screen most lie between 10 and 30 meV. One mean stands for them only roughly.", "Electrons, at a point near k = (0.62, −0.25, 0.33): the conductivity mass is 0.28, and α uses ⟨√m⟩² = 0.28. Summed over the polar modes, α is 0.47, and with a mean phonon of 17 meV the length √(ħ/2mω) is 28.8 Å. The polaron is bound by 7.8 meV, and its mass is 0.30. Another valley, 0.11 eV further from the gap, is left out.", "Holes, at a point near k = (0.33, 0.33, 0.03): the conductivity mass is 0.41, and α uses ⟨√m⟩² = 0.43. Summed over the polar modes, α is 0.57, and with a mean phonon of 16 meV the length √(ħ/2mω) is 23.2 Å. The polaron is bound by 9.5 meV, and its mass is 0.45. With the band's anisotropy, the coupling is taken to add to the polaron's mass as α = 0.64 would in a round band. Another valley, 0.11 eV further from the gap, is left out.", "With so narrow a calculated gap, ε∞ and a light band's mass can be far off, and the polarons' values with them."]}, "run_times": {"this_property": ["r²SCAN+rVV10 finite-difference Γ-point phonons with their ground state (10 atoms, 81 k-points): 79 s on 16 vCPUs (AMD EPYC).", "r²SCAN DFPT permittivity and Born charges with their ground state, 2 runs (10 atoms): 97 s (81 k-points, 160-point k-mesh for the field's response in a reduced basis) and 6.1 min (7×7×7 k-mesh, 10×10×10 k-mesh for the field's response in a reduced basis) on 16 vCPUs (AMD EPYC).", "r²SCAN+rVV10 single point with band energies, 2 runs (10 atoms, 81 k-points): 9 s (bands at 196 k-points) and 21 s (bands at 197 k-points) on 16 vCPUs.", "r²SCAN+rVV10 single point with band energies, 8 runs (10 atoms, 81 k-points): from 19 s (bands at 3 k-points) to 36 s (bands at 1 k-point) on 4 vCPUs (Intel Xeon), summing to 3.7 min.", "Together these used 2.8 vCPU-hours."]}}